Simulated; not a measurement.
{"material": "amorphous Hf₂Si₂O₅N₂", "defect": "interstitial H", "method": "These results are calculated by density functional theory, in the hybrid HSE06 unless a key names another functional. The film is modelled by 6 periodic cells, with no surface, which were chosen from 12 for a low energy, a wide gap and few dangling bonds. First the learned potential PET-MAD-S 1.6 quenched them from the melt at about 70 K/ps, with springs to keep hot anions from pairing. r²SCAN then aged each by keeping whichever of over 100 local disturbances lowered it, and r²SCAN+rVV10 relaxed it to zero stress. Plain r²SCAN then relaxed its atoms once more. Each site is a random hollow of a cell. The film only relaxes about the defect, and isn't melted or annealed with it, so an impurity that was there during growth may be bonded otherwise. The search can move the defect by a bond or more, and to another place at each charge. Our plane-wave PAW DFT code relaxed each charge at fixed volume and spin, first in r²SCAN (500 eV) from distorted starts and from the neighbouring charges' structures, and then in HSE06 (450 eV) from the best of those, at Γ. Spin–orbit coupling and zero-point motion are left out. Charged cells have Kumagai and Oba's correction, and vertical levels that of Gake et al., both in our own code, with the film's dielectric constants from perturbation theory in r²SCAN, at Γ in one to three of its cells.", "known_error": "In our tests, mostly on vacancies, H and main-group guests in oxides and nitrides, a site's thermodynamic level in HSE06 moved by 0.05 eV in VASP at the same structures (root mean square), by 0.2 in a cell four times as large, and by 0.2 with 60% more starts, which moved a mean of six sites by 0.1. Most hardly moved, and a few by 1 eV or more. Those starts moved HSE06's vertical levels by 0.4 eV, and formation energies in both HSE06 and r²SCAN by 0.2, apart from two sites in Si₃N₄. Where we compared them, HSE06's gaps of such cells lay from about 1.5 eV under measured ones (SiO₂ and AlN) to about 1 over (Nb₂O₅), so whether a level near an edge is in a real film's gap isn't settled.", "check_against_measurements": "We found no measured level of an identified defect in an amorphous nitride. In HSE06, eleven vertical levels in amorphous oxides were 0.9 eV from measured absorption, photoemission and detrapping energies (root mean square), which misses our bar of 0.6, though an absorption also has the attraction that these leave out. The error in a change was 1.2 eV, against 2.1 for predicting none. HSE06's thermodynamic levels in two silicate glasses failed against redox potentials in melts: under 80% of pairs were in order, and changes were worse than predicting none. A melt compensates each charge and these cells don't, and the errors follow the defect's charge, by about 1 eV for each unit.", "definitions": "A level is the Fermi level at which two relaxed charges are equal in energy, whatever barrier lies between them. A vertical level keeps the atoms of its first charge, and has no attraction between electron and hole. Each method's edges are its own highest filled and lowest empty levels of the same cell with nothing added. They can be tail states, and they and the film's own traps can lie on the miscoordinated atoms that a fast quench leaves. U is the level at which a charge gains an electron less that at which it loses one. It is given only at sites where every carrier is on or beside the defect, so its mean needn't be the difference of the mean levels. A carrier counts as spread if under about half of it lies in a sphere of 15 atoms' volume. So small a cell can't hold a shallow, hydrogen-like state. A state with no unpaired electron is spin-restricted. Each method has its own state of each charge, which is the lowest that it found, except that one with a spread carrier has to be 0.7 eV lower to count, and one with a carrier trapped elsewhere 0.5 eV. Charges that weren't tried can be lower, as the film itself can trap further carriers. A bond is any contact within 0.45 Å of the covalent radii's sum that no third atom bridges at over 80°. Formation energies have the Fermi level at the method's own valence edge, and exchange atoms with H₂ molecules. They leave out what the glass itself gained, where undoing the defect shows a gain. An atom's spin or share is that in its Voronoi cell.", "charges_tried": ["+1", "0", "−1"], "site": "5 of 6", "place_angstrom": [6.79, 2.36, 6.46], "the_host_cells_atoms_by_number_of_bonds_in_r2scan": {"Hf": {"4": 2, "5": 2, "6": 10, "7": 6}, "N": {"3": 11, "4": 8, "5": 1}, "O": {"2": 23, "3": 24, "4": 3}, "Si": {"4": 20}}, "structure_before_relaxing_made_from_the_r2scan_host": {"lattice_angstrom": [[10.618, -0.481, -0.106], [-0.513, 11.614, -0.284], [-0.089, -0.256, 11.61]], "positions_angstrom": {"Hf1": [6.09, 10.87, 4.7], "Hf2": [5.88, 0.7, 11.68], "Hf3": [9.76, 3.67, 6.21], "Hf4": [1.76, 4.45, 9.17], "Hf5": [2.47, 8.96, 8.69], "Hf6": [9.91, 1.91, 2.24], "Hf7": [1.46, 0.13, 4.27], "Hf8": [2.86, 9.08, 4.97], "Hf9": [1.27, 7.53, 0.09], "Hf10": [4.61, 1.4, 3.72], "Hf11": [6.99, 8.47, 8.68], "Hf12": [1.08, 6.0, 3.4], "Hf13": [9.9, 6.25, 8.95], "Hf14": [1.81, 0.58, 9.73], "Hf15": [5.32, -0.4, 8.41], "Hf16": [8.43, -0.03, 9.3], "Hf17": [5.89, 6.72, 4.88], "Hf18": [1.42, 6.44, 6.51], "Hf19": [10.07, 9.62, 10.82], "Hf20": [10.38, 9.17, 7.0], "N21": [6.14, 7.63, 6.65], "N22": [10.36, 0.13, 10.39], "N23": [6.43, 0.44, 9.86], "N24": [4.68, 5.22, 5.79], "N25": [2.71, 1.22, 2.49], "N26": [1.7, 9.86, 3.48], "N27": [3.56, 3.17, 3.98], "N28": [1.33, 4.07, 2.5], "N29": [8.08, 9.82, 10.1], "N30": [0.23, 5.09, 7.69], "N31": [3.77, 3.9, 9.77], "N32": [4.62, 10.05, 6.0], "N33": [8.84, 2.13, 9.4], "N34": [4.44, 7.88, 3.98], "N35": [3.41, 7.6, 6.94], "N36": [6.13, 10.68, 0.53], "N37": [3.26, 1.52, 11.28], "N38": [-0.24, 3.24, 0.46], "N39": [10.15, 5.33, 4.83], "N40": [0.63, 1.97, 3.83], "O41": [10.26, 7.29, 3.1], "O42": [2.8, 5.41, 7.72], "O43": [8.35, 2.83, 2.98], "O44": [2.47, 7.1, 2.05], "O45": [5.02, 6.34, 1.87], "O46": [7.47, 2.22, 0.49], "O47": [5.77, 5.27, 11.04], "O48": [8.82, 7.84, 8.15], "O49": [6.4, 3.51, 9.19], "O50": [4.63, 1.17, 7.47], "O51": [4.69, 9.06, 8.51], "O52": [9.15, 0.14, 1.98], "O53": [9.87, 9.94, 2.9], "O54": [4.3, 8.8, 1.39], "O55": [5.83, 2.0, 2.27], "O56": [2.04, 4.97, 5.07], "O57": [7.78, 6.66, 4.2], "O58": [4.47, 3.91, 0.88], "O59": [8.12, 3.71, 7.21], "O60": [2.02, 1.0, 7.81], "O61": [5.23, 5.86, 8.55], "O62": [1.74, 7.43, 4.76], "O63": [2.45, 8.1, 10.43], "O64": [8.56, 4.93, 9.47], "O65": [5.99, 1.1, 5.02], "O66": [6.79, 4.5, 1.77], "O67": [2.13, 4.4, -0.09], "O68": [7.2, 9.95, 3.24], "O69": [10.13, 1.73, 6.39], "O70": [0.36, 5.96, 1.21], "O71": [8.37, 9.26, 0.91], "O72": [1.72, 9.71, 6.63], "O73": [3.01, 10.9, 9.09], "O74": [3.08, 0.7, 5.34], "O75": [7.27, -1.31, 8.09], "O76": [9.26, 10.97, 7.5], "O77": [0.87, 5.91, 10.16], "O78": [10.39, 10.8, 5.43], "O79": [0.55, 10.12, 9.12], "O80": [3.05, 3.07, 6.58], "O81": [-0.44, 8.03, 10.62], "O82": [4.67, 10.92, 3.02], "O83": [0.99, 2.65, 9.65], "O84": [9.69, 7.99, 5.55], "O85": [0.76, 7.8, 7.92], "O86": [1.76, -0.21, 0.22], "O87": [0.51, 9.14, 1.12], "O88": [6.41, 8.04, 10.59], "O89": [8.33, -0.1, 5.69], "O90": [3.76, 11.34, 0.65], "Si91": [7.13, 2.93, 1.91], "Si92": [9.35, 6.81, 4.5], "Si93": [3.2, 1.47, 6.83], "Si94": [5.55, 5.13, 0.95], "Si95": [10.17, 1.83, 10.39], "Si96": [4.04, 7.54, 2.38], "Si97": [8.38, 10.25, 2.23], "Si98": [0.35, 9.21, 2.73], "Si99": [4.81, 8.63, 6.88], "Si100": [9.75, 0.18, 6.35], "Si101": [8.0, 3.52, 8.86], "Si102": [7.07, 9.29, 11.37], "Si103": [0.84, 4.42, 0.93], "Si104": [4.27, 6.06, 7.24], "Si105": [4.78, 10.32, 1.49], "Si106": [3.4, 3.22, 11.27], "Si107": [2.08, 2.71, 3.21], "Si108": [3.43, 4.12, 5.36], "Si109": [5.3, 4.61, 9.61], "Si110": [2.92, 0.67, 0.92], "H111": [6.79, 2.36, 6.46]}}, "gap_in_hse06_ev": 4.62, "gap_in_r2scan_ev": 3.65, "levels": [{"charges": "+1/0", "above_valence_edge_in_hse06_ev": 3.49, "below_conduction_edge_in_hse06_ev": 1.13, "above_valence_edge_in_r2scan_ev": 2.82, "notes_on_hse06": ["Here the spin changes on the atoms beside the H, and hardly on the H itself."]}, {"charges": "0/−1", "above_valence_edge_in_hse06_ev": 2.65, "below_conduction_edge_in_hse06_ev": 1.97, "above_valence_edge_in_r2scan_ev": 1.92, "notes_on_hse06": ["Here the spin changes on the atoms beside the H, and hardly on the H itself."]}, {"charges": "+1/−1", "above_valence_edge_in_hse06_ev": 3.07, "below_conduction_edge_in_hse06_ev": 1.55, "above_valence_edge_in_r2scan_ev": 2.37}], "vertical_levels": [{"from_charge": "0", "to_charge": "+1", "above_valence_edge_in_hse06_ev": 2.07, "below_conduction_edge_in_hse06_ev": 2.55}], "u_by_charge_in_hse06_ev": {"0": -0.84}, "states_in_hse06": [{"charge": "+1", "unpaired_electrons": 0, "carriers": "on or beside the defect", "lowest_of_the_charges_tried_at_fermi_levels": "below 3.07 eV", "formation_energy_in_hse06_ev": -2.89, "formation_energy_in_r2scan_ev": -2.19, "correction_included_in_hse06_ev": 0.16, "bonds_of_the_added_H": "N at 1.05 Å", "unpaired_electrons_tried_in_either_method": [0], "starts": {"HSE06": 1, "r²SCAN": 27}, "largest_force_ev_per_angstrom": 0.016, "relaxed_positions_of_atoms_that_moved_over_0.15_angstrom": {"N33": [8.7, 2.25, 9.62], "H111": [8.08, 2.26, 10.46]}}, {"charge": "0", "unpaired_electrons": 1, "carriers": "on or beside the defect", "formation_energy_in_hse06_ev": 0.6, "formation_energy_in_r2scan_ev": 0.64, "bonds_of_the_added_H": "N at 1.03 Å", "atoms_with_most_spin": [{"atom": "Hf2", "spin": 0.51, "from_the_added_atom_angstrom": 2.5, "bonds": "O at 2.02, N at 2.03, N at 2.11, O at 2.36, O at 2.38 Å"}, {"atom": "Hf16", "spin": 0.17, "from_the_added_atom_angstrom": 2.8, "bonds": "O at 2.09, N at 2.10, O at 2.15, N at 2.19, N at 2.20, N at 2.29 Å"}], "unpaired_electrons_tried_in_either_method": [1], "starts": {"HSE06": 1, "r²SCAN": 27}, "largest_force_ev_per_angstrom": 0.039, "relaxed_positions_of_atoms_that_moved_over_0.15_angstrom": {"Hf2": [6.42, 0.65, 11.89], "N23": [6.32, 0.71, 9.86], "N36": [6.18, 10.5, 0.58], "N37": [2.99, 1.6, 11.25], "O43": [8.44, 3.03, 3.15], "O45": [4.92, 6.39, 1.75], "O46": [7.79, 2.4, 0.73], "O52": [8.99, 0.18, 2.09], "O54": [4.11, 8.86, 1.36], "O55": [6.0, 2.02, 2.32], "O66": [6.71, 4.6, 1.89], "O75": [7.21, -1.26, 8.27], "O86": [1.88, -0.31, 0.19], "O90": [3.94, 11.51, 0.58], "Si91": [7.22, 3.09, 2.09], "H111": [6.19, 1.7, 9.6]}}, {"charge": "−1", "unpaired_electrons": 0, "lowest_of_the_charges_tried_at_fermi_levels": "above 3.07 eV", "formation_energy_in_hse06_ev": 3.25, "formation_energy_in_r2scan_ev": 2.56, "correction_included_in_hse06_ev": 0.11, "bonds_of_the_added_H": "Si at 1.74, Hf at 1.95 Å", "other_minima": [{"uncorrected_energy_over_this_in_hse06_ev": 0.19, "unpaired_electrons": 0}], "unpaired_electrons_tried_in_either_method": [0], "starts": {"HSE06": 2, "r²SCAN": 21}, "largest_force_ev_per_angstrom": 0.02, "relaxed_positions_of_atoms_that_moved_over_0.15_angstrom": {"Hf2": [6.15, 0.78, 11.75], "N37": [2.76, 1.62, 11.34], "O43": [8.4, 3.0, 3.08], "O45": [5.1, 6.53, 1.77], "O46": [7.72, 2.27, 0.68], "O54": [4.12, 8.93, 1.38], "O58": [4.25, 4.14, 1.02], "O86": [1.8, -0.35, 0.26], "O90": [3.86, 11.56, 0.59], "Si91": [7.19, 3.05, 2.01], "H111": [5.03, 2.29, 11.24]}}]}